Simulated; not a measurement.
{"formula": "CsErMnBr6", "space_group": "P312", "property": "band gap", "method": {"name": "HSE06, without phonons or spin–orbit coupling", "program": "our DFT code", "known_error": "We have no test on such salts of divalent manganese, and in our tests on ten ionic halides without moments, to which it gave 4 to 6 eV, HSE06 was 1.1 to 2.6 eV narrower than the measured band gap."}, "notes": ["The least direct gap is taken within one spin.", "HSE06's band edges were sought on its k-mesh, at points where the ground state's bands lie at or near their edges, and where its own levels pointed to a narrower gap. So a place that symmetry doesn't fix is usually taken from those bands, and is only rough.", "Real 4f levels can lie within the gap, and absorb light below it.", "Excitations within a partly filled d shell can absorb light far below this gap.", "Coordinates of k are in the reciprocal axes of the conventional cell.", "The remaining notes are on the crystal's structure and ground state.", "Er is calculated as trivalent, with its 4f electrons held in the core, so their moment and levels are left out. Its PAW file is pslibrary's, regenerated with an added f projector that was set by agreement with VASP.", "r²SCAN+U+rVV10 can choose the wrong magnetic order, or give one to a crystal that really has none."], "caution": "The crystal's structure or ground state is in some doubt; see the notes after the results.", "values": {"band_gap_eV": 4.91, "gap_type": "indirect, but nearly direct", "valence_top_at": "near k = (0, 0, 0.14)", "conduction_bottom_at": "Γ", "least_direct_gap_eV": 4.93, "least_direct_gap_at": "Γ", "sizes_of_the_largest_moments_within_atomic_spheres_μB": {"Mn": 4.57}}, "structure": {"cell": {"a": 7.011, "c": 8.083}, "sites": [["Cs", "1a", 0, 0, 0], ["Er", "1d", "1/3", "2/3", 0.5], ["Mn", "1f", "2/3", "1/3", 0.5], ["Br", "6l", 0.3707, 0.0071, 0.3048]], "relaxed_in": "r²SCAN+U+rVV10 (U = 1.7 eV on Mn)", "starting_structure": "a calculated one from the Alexandria database"}, "ground_state": {"method": "r²SCAN+U+rVV10", "program": "our DFT code", "energy_above_hull_meV_per_atom": 39, "band_gap_eV": 4.19, "magnetic_order_without_4f_moments": "ferromagnetic", "kind_of_order_is_decided_in_this_method": false}, "notes_on_the_results": {"notes": ["At their nearest, the two edges' k-points lie 0.11 Å⁻¹ apart.", "Both edges belong to the majority spin.", "The remaining notes are on the crystal's structure and ground state.", "The magnetic order is undecided, since the lowest states are too close to rank with confidence. The spins lie 7.0 Å or more apart and hardly couple, so they would be paramagnetic at all but the lowest temperatures.", "The gap depends on the order: in r²SCAN+U+rVV10 and on the same k-points, another state, with opposed spins and no net moment, has a gap that is 0.12 eV wider."]}, "run_times": {"this_property": ["Our DFT code, HSE06 single point with band energies (9 atoms, 3×3×3 k-mesh, bands at 7 k-points, spin-polarised): 4.8 min on 16 vCPUs (Intel Xeon)."]}}